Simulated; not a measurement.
{"formula": "C4H6Ag2F6O7S2", "space_group": "P-1", "property": "effective masses", "method": {"name": "r²SCAN+rVV10 without spin–orbit coupling or phonons, as the bare bands' conductivity masses, averaged over each edge's carriers at 300 K", "program": "The DFT code and BoltzTraP2 26.3.1", "known_error": "We have no test on bands as narrow as its holes', whose masses depend strongly on the functional, and whose real carriers often hop as small polarons, while in our tests the electrons' masses of 12 semiconductors were 8% off HSE06's."}, "notes": ["A carrier's mass is the harmonic mean over directions.", "The distance to the next band is the least at one k-point, among the states within 0.1 eV of the edge.", "Values are capped at 50 mₑ. A heavier mass is only rough, and the interpolation's noise can make it far too light.", "Coordinates of k are in the reciprocal axes of the conventional cell.", "The remaining notes are on the crystal's structure and ground state.", "r²SCAN+rVV10 puts Cu's and Ag's filled d levels too high, so such a compound's gap is typically 0.8 to 1.5 eV too narrow, and can close."], "structure": {"cell": {"a": 5.207, "b": 11.081, "c": 11.832, "alpha": 116.95, "beta": 91.65, "gamma": 97.73}, "sites": [["Ag", "2i", 0.0353, 0.1485, 0.029], ["Ag", "2i", 0.3651, 0.6903, 0.9964], ["H", "2i", -0.0089, 0.4448, 0.3395], ["H", "2i", 0.111, 0.2949, 0.3208], ["H", "2i", 0.2048, 0.4324, 0.1331], ["H", "2i", 0.2257, 0.4543, 0.4555], ["H", "2i", 0.4344, 0.5452, 0.3163], ["H", "2i", 0.4483, 0.6062, 0.7054], ["C", "2i", 0.0415, 0.2439, 0.6564], ["C", "2i", 0.1632, 0.4049, 0.3535], ["C", "2i", 0.3799, 0.4352, 0.2836], ["C", "2i", 0.4032, 0.8865, 0.6537], ["O", "2i", -0.0036, 0.7329, 0.1155], ["O", "2i", 0.0591, 0.4774, 0.86], ["O", "2i", 0.241, 0.0477, 0.1572], ["O", "2i", 0.3046, 0.371, 0.1471], ["O", "2i", 0.3267, 0.8357, 0.8464], ["O", "2i", 0.3869, 0.0757, 0.887], ["O", "2i", 0.4254, 0.3558, 0.8411], ["S", "2i", 0.1445, 0.3464, 0.8288], ["S", "2i", 0.4771, 0.9435, 0.8257], ["F", "2i", 0.1199, 0.1231, 0.6115], ["F", "2i", 0.1443, 0.3106, 0.5941], ["F", "2i", 0.1523, 0.8881, 0.6305], ["F", "2i", 0.2174, 0.7749, 0.3636], ["F", "2i", 0.4518, 0.0312, 0.3819], ["F", "2i", 0.4502, 0.7585, 0.5862]], "relaxed_in": "r²SCAN+rVV10", "starting_structure": "a measured one from the Crystallography Open Database"}, "values": {"electron_mass_mₑ": 1.4, "electron_masses_by_direction_mₑ": {"at 6° from the normal to the bc plane": 0.8, "at 3° from b": 1.1, "normal to the ab plane": "over 50"}, "electron_mass_within_layers_mₑ": 0.93, "electron_density_of_states_mass_mₑ": 2.2, "effective_density_of_conduction_states_at_300_K_per_cm3": 8.2e+19, "conduction_bottom_at": "zone-boundary point k = (0, 0, 0.5)", "distance_to_the_next_conduction_band_eV": 0.66, "hole_mass_mₑ": 11, "hole_masses_by_direction_mₑ": {"at 31° from the normal to the bc plane": 4.6, "at 7° from [1−10]": 18, "normal to the ab plane": "over 50"}, "hole_mass_within_layers_mₑ": 7.3, "hole_density_of_states_mass_mₑ": 10, "effective_density_of_valence_states_at_300_K_per_cm3": 8.3e+20, "valence_top_at": "near k = (0.38, 0.33, −0.5)", "distance_to_the_next_valence_band_eV": 0.05}, "ground_state": {"method": "r²SCAN+rVV10", "program": "dft", "energy_above_hull_meV_per_atom": 255, "magnetic_order": "none"}, "notes_on_the_results": {"notes": ["Electrons, whose edge lies at the zone-boundary point k = (0, 0, 0.5): 0.80 mₑ at 6° from the normal to the bc plane, 1.09 at 3° from b and 310 normal to the ab plane, with a harmonic mean of 1.39. Within the layers the mass runs from 0.80 mₑ at 6° from the normal to the bc plane to 1.09 at 3° from b, with a harmonic mean of 0.93. Their density-of-states mass, with all bands and valleys, is 2.21 mₑ. At the edge's own wavevector, the next band lies 1.01 eV higher. Among the states within 0.1 eV of the edge, that vertical distance falls to about 0.66 eV.", "Holes, whose edge lies at a point near k = (0.38, 0.33, −0.5): 4.56 mₑ at 31° from the normal to the bc plane, 18.4 at 7° from [1−10] and 230 normal to the ab plane, with a harmonic mean of 10.8. Within the layers the mass runs from 4.56 mₑ at 31° from the normal to the bc plane to 18.4 at 7° from [1−10], with a harmonic mean of 7.31. Their density-of-states mass, with all bands and valleys, is 10.3 mₑ. At the edge's own wavevector, the next band lies 0.22 eV lower. Among the states within 0.1 eV of the edge, that vertical distance falls to about 0.05 eV.", "The remaining notes are on the crystal's structure and ground state.", "Its volume ends 6% smaller than in the measured structure from which it began. The calculation leaves out thermal and zero-point expansion."]}, "run_times": {"this_property": ["r²SCAN+rVV10 single point with band energies, 6 runs (54 atoms, 16 k-points): from 9 s (bands at 1 k-point) to 80 s (bands at 320 k-points) on 16 vCPUs (AMD EPYC), summing to 5.2 min.", "BoltzTraP2, band interpolation and Boltzmann transport (54 atoms, 5 bands, 572 irreducible k-points): 4 s on 4 vCPUs (AMD EPYC).", "Together these used 83 vCPU-minutes."]}}